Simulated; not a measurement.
{"formula": "Ca2IrSi2", "space_group": "C2/m", "property": "plasma frequency and Fermi velocity", "method": {"name": "r²SCAN", "program": "The DFT code and BoltzTraP2 26.3.1", "known_error": "In our tests on 28 metals, its plasma frequencies missed the measured ones by 13% in the median and were mostly too high, most of all in the magnets Fe and FeSn, at 1.7 and 2.6 times the measured."}, "notes": ["BoltzTraP2 interpolated the bands from 850 irreducible k-points. The sums over the Fermi surface are at 300 K, without spin–orbit coupling. The plasma frequency is Drude's, unscreened. All electrons are taken to have one mean free path λ, which isn't calculated. Correlations that make electrons heavier are left out."], "structure": {"cell": {"a": 10.921, "b": 4.253, "c": 10.206, "beta": 120.22}, "sites": [["Ca", "4i", 0.0096, 0, 0.1785], ["Ca", "4i", 0.1858, 0, 0.6065], ["Ir", "4i", 0.2747, 0, 0.1255], ["Si", "4i", 0.3447, 0, 0.9385], ["Si", "4i", 0.4986, 0, 0.3777]], "relaxed_in": "r²SCAN", "starting_structure": "a calculated one from the Open Quantum Materials Database"}, "values": {"plasma_frequency_eV": 2.93, "rms_fermi_velocity_1e5_m_per_s": 4.39, "resistivity_times_mean_free_path_1e-16_ohm_m2": 26.5, "lowest_plasma_frequency_eV": 1.95, "highest_plasma_frequency_eV": 3.97, "resistivity_times_mean_free_path_along_best_axis_1e-16_ohm_m2": 15.0, "resistivity_times_mean_free_path_along_worst_axis_1e-16_ohm_m2": 56.2}, "ground_state": {"method": "r²SCAN", "program": "dft", "energy_above_hull_meV_per_atom": 25, "magnetic_order": "none"}, "notes_on_the_results": {"notes": ["The plasma frequency is 3.97 eV along b, 2.50 at 7° from the normal to the bc plane and 1.95 at 7° from c, with a root mean square of 2.93. On their own k-mesh, these sums have 0.35 states per eV and atom at the Fermi level.", "The resistivity times λ is 15.0 × 10⁻¹⁶ Ω m² along b, 34.8 at 5° from the normal to the bc plane and 56.2 at 5° from c, with a harmonic mean of 26.5."]}, "run_times": {"this_property": ["r²SCAN single point with band energies, 5 runs (10 atoms, 240 k-points): from 11 s (bands at 124 k-points) to 20 s (bands at 320 k-points) on 16 vCPUs (AMD EPYC), summing to 73 s.", "BoltzTraP2, band interpolation and Boltzmann transport, 3 runs (10 atoms, 5 bands): from 2 s (124 irreducible k-points) to 5 s (850 irreducible k-points) on 4 vCPUs (AMD EPYC), summing to 9 s.", "Together these used 20 vCPU-minutes."]}}